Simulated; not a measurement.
{"fragment": "OSiO", "formula": "SiO2", "face": "Ir(211)", "about": "Part of a survey of atoms and small clusters of C, B, Si and P, some with N or O, which a precursor or co-reactant might leave in the thermal atomic layer deposition of Ir on itself. The slab was cut from the crystal at rev-vdW-DF2's lattice (a = 3.859 Å), and is 8.5 Å thick, with its lowest 50% of atoms held. It has (111) terraces three atoms wide, between (100) steps. In rev-vdW-DF2's tests of this slab with Cl, CO and an adatom, a finer k-mesh than the energies' moved an energy of adsorption by up to 0.008 eV (0.4%), a wider cell (where the site was the same) by 0.009 eV (0.5%), and more held layers by 0.02 eV (1.2%), where the percentages are of those energies' mean size.", "method": "Plane-wave PAW DFT. rev-vdW-DF2 made the structures and vibrations, from starts that learned potentials proposed, and r²SCAN+rVV10, optB88-vdW and RPBE are single points on those structures. optB88-vdW is close kin to rev-vdW-DF2, so their agreement shows little, and RPBE has no dispersion, so it binds large fragments too weakly. A star marks what is adsorbed. Each fragment is alone in its cell on a clean face, where a film that grows is crowded and rough. Energies are electronic, with no zero-point energy unless they say so. The slab is Ir72, with its lowest 36 atoms held, in a cell of 1.09 nm² by 22.5 Å, with a dipole correction. Its k-mesh is 2×2 shifted for structures and 3×3 shifted for energies, which are extrapolated from a Gaussian smearing of 0.2 eV. Each energy had a search for lower electronic states. rev-vdW-DF2's also tested for a magnet, and the other methods have spin only where it found one. Free molecules and solids were relaxed in rev-vdW-DF2 too, in cells and meshes of their own, and each method has one cutoff for them and the slab. Atoms count as bonded within 1.22 times the sum of their covalent radii plus 0.1 Å, and hollows of different stacking aren't told apart. Wavenumbers are with the slab held still, so by the reduced mass the stretch of a bond to one of its atoms is too low, by up to about half where that atom is much the lighter.", "search": "The learned potential PET-MAD relaxed 112 starts, which were made by docking it at random sites. It then tried 64 changes to the lowest. Another learned potential relaxed 144 more starts. DFT relaxed 2 of the proposed structures.", "known_errors": ["Against 9 binding energies of H, O and small molecules on Ru, Rh and Ir, derived from measurements, the mean absolute error was 0.33 eV (29% of the mean size) in rev-vdW-DF2, 0.49 (43%) in r²SCAN+rVV10, 0.33 (29%) in optB88-vdW and 0.29 (25%) in RPBE. In rev-vdW-DF2, all of them were too strong. RPBE's error is mostly that of NH₃ and two alkanes, which it binds too weakly or not at all. In rev-vdW-DF2, 7 differences between them of over 0.2 eV (0.61 on average) were 25% off, and 100% had the right sign. So rev-vdW-DF2 missed our pass mark (0.2 eV and 25%, with differences under 50% off and 85% right in sign). Trends between faces are barely tested. No measured case had a halogen, a precursor or a large ligand, or was on Mo or a compound.", "No measured case had B, Si, P, a bare cluster or a C–C scission, and the error in an energy of formation grows with each atom.", "A random 75 early fragments were searched again, about three times as hard and from another seed. In rev-vdW-DF2 that found a state over 0.1 eV lower (3% of a mean formation energy) in 6 of them, by at most 0.8 eV. The larger ones among them had had about 50 to 65 starts on PET-MAD, where later ones have 112."], "formation_energy_eV": {"reaction": "2 H2O(g) + SiH4(g) → OSiO* + 4 H2(g)", "rev-vdW-DF2": -2.7, "r²SCAN+rVV10": -3.07, "optB88-vdW": -2.69, "RPBE": -1.64, "range": "1.43 eV, 57% of their mean size (0.38 eV without RPBE)", "signs": "agree"}, "in_rev-vdW-DF2": {"bonded": "O to 2 Ir; Si to 5 Ir; O to 1 Ir", "bonds_to_the_slab_Å": {"O1–Ir(s)": [2.17, 2.17], "Si2–Ir(s)": [2.39, 2.39, 2.62, 2.81, 2.81], "O3–Ir(s)": [2.17]}, "own_bonds_Å": {"O1–Si2": 1.67, "Si2–O3": 1.6}, "bader_charge_e": -0.03, "bader_charges_e": {"O1": -1.24, "Si2": 2.5, "O3": -1.29}, "work_function_eV": {"clean": 5.53, "with_it": 5.79}, "d_band_centre_of_the_bonded_atoms_when_clean_eV": -2.1, "largest_move_of_a_slab_atom_Å": 0.13, "wavenumbers_cm-1": "170 201 231 245 299 306 439 737 963", "poses_and_their_eV_above_it_on_the_structures_mesh": [["O to 2 Ir; Si to 5 Ir; O to 1 Ir", 0.0], ["O to 2 Ir; Si to 4 Ir; O to 1 Ir", 0.48]], "structure_Å": "O1 0.00 0.00 1.43; Si2 0.93 1.14 0.63; O3 1.83 2.24 1.36; Ir(s) -1.67 0.22 0.06; Ir(s) 0.55 -1.59 0.06; Ir(s) -0.16 2.01 -1.31; Ir(s) 2.00 0.25 -1.31; Ir(s) 2.38 2.91 -0.63"}, "run_times": ["a search for a fragment's poses with the learned potential PET-MAD (75 atoms): 421 s on 16 vCPUs (AMD EPYC).", "relaxations with a learned potential, and not DFT (75 atoms): 10 s on one shared H100.", "rev-vdW-DF2 relaxation of a slab, 3 runs (72 to 75 atoms): 37 to 179 s each on 16 vCPUs (AMD EPYC, Intel Xeon).", "rev-vdW-DF2 single point on a slab, with a search for lower electronic states, 3 runs (72 to 75 atoms): 26 to 293 s each on 16 vCPUs (AMD EPYC).", "r²SCAN+rVV10 single point on a slab, with a search for lower electronic states, 2 runs (72 to 75 atoms): 151 to 165 s each on 16 vCPUs (AMD EPYC).", "optB88-vdW single point on a slab, with a search for lower electronic states, 2 runs (72 to 75 atoms): 40 to 157 s each on 16 vCPUs (AMD EPYC, Intel Xeon).", "RPBE single point on a slab, with a search for lower electronic states, 2 runs (72 to 75 atoms): 47 to 137 s each on 16 vCPUs (AMD EPYC, Intel Xeon).", "rev-vdW-DF2 force constants of an adsorbate by finite differences in the DFT code (75 atoms): 399 s on 16 vCPUs (Intel Xeon)."]}